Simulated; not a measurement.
{"formula": "CoSi2", "space_group": "Fm-3m", "property": "the formation energy and the cohesive energy", "method": {"name": "the RPA on formation and cohesion, starting from the crystal as relaxed in r²SCAN", "program": "VASP 6.6.1", "as_run": ["VASP calculated the energy by the RPA, with exact exchange, on r²SCAN's orbitals, for the structure that r²SCAN relaxed, and moved no atom."], "by_quantity": ["formation energy: RPA; from ferromagnetic hcp Co", "cohesive energy: RPA"], "in_general": "Exact exchange plus correlation in the random-phase approximation (RPA), on r²SCAN's orbitals, for the relaxed crystal, its elements and most free atoms, without vibrations. It takes metals and magnets. In our tests it missed 41 measured formation enthalpies by 0.05 eV per atom on average, and r²SCAN by 0.07. Twelve light insulators' cohesive energies were 0.1 to 0.4 eV per atom below the measurements in Goldzak et al. (2022). VASP gives the exchange and correlation energies. In a second check, our DFT code repeats them for the crystal and most elements, but no free atom. Our own scripts combine and extrapolate runs with several cutoffs, k-meshes, boxes and frozen cores.", "caveats": ["The error is judged from the changes with the k-mesh and from tests against a second program. The cohesive energy's error also has an allowance for the free atoms, which is largest, and partly a guess, for an open d shell. Both errors leave out the RPA's own error.", "The RPA's orbitals, r²SCAN's and not PBEsol's, were chosen here partly because they matched measured energies and volumes slightly better, in tests that may have included this crystal."]}, "notes": ["VASP calculated the energy by the RPA, with exact exchange, on r²SCAN's orbitals, for the structure that r²SCAN relaxed, and moved no atom.", "The error is judged from the changes with the k-mesh and from tests against a second program. The cohesive energy's error also has an allowance for the free atoms, which is largest, and partly a guess, for an open d shell. Both errors leave out the RPA's own error. Between two forms of one formula the elements cancel, which usually leaves an error of 0.01 to 0.025 eV per atom. The calculations went as far as 216 k-points for CoSi₂."], "values": {"formation_energy_by_the_RPA_in_eV_per_atom": "-0.32 (from ferromagnetic hcp Co)", "cohesive_energy_by_the_RPA_in_eV_per_atom": 4.7}, "structure": {"cell": {"a": 5.315}, "sites": [["Co", "4a", 0, 0, 0], ["Si", "8c", 0.25, 0.25, 0.25]], "relaxed_in": "r²SCAN", "starting_structure": "a measured one from the Crystallography Open Database"}, "notes_on_the_results": {"notes": ["Formation energy by the RPA: −0.32 ± 0.04 eV per atom, from ferromagnetic hcp Co (space group P6_3/mmc) and Si (space group Fd-3m), whose energies were found beforehand. r²SCAN makes the moments of metallic Co too large, so the magnetic part of its energy is the RPA's on PBEsol's orbitals, which in VASP raises the metal's energy by 0.09 eV for each Co atom. Solid Co and Si are as r²SCAN+rVV10 relaxed them.", "r²SCAN itself gives a formation energy of −0.401 eV per atom, from ferromagnetic fcc Co (space group Fm-3m, lower in r²SCAN than its usual form). From the RPA's forms of the elements it would give about −0.41.", "Cohesive energy by the RPA: 4.70 ± 0.21 eV per atom, from free atoms, without zero-point motion. For comparison, it gives 4.2 ± 0.6 for ferromagnetic hcp Co and 4.46 for Si, in eV per atom.", "r²SCAN itself gives a cohesive energy of 5.09 eV per atom."], "on_the_method": {"uncertainty_of_the_calculation": {"formation energy": "0.04 eV per atom", "cohesive energy": "0.21 eV per atom"}}}, "run_times": {"this_calculation": ["Choice of k-meshes: 1 s on 4 vCPUs (AMD EPYC).", "VASP, r²SCAN ground state (3 atoms, 18×18×18 k-mesh): 47 s on 16 vCPUs (AMD EPYC).", "VASP, RPA@r²SCAN total energy with its ground state (3 atoms, 3×3×3 k-mesh, 460 eV cutoff, all bands, 307 eV response cutoff): 71 s on 16 vCPUs (AMD EPYC).", "VASP, EXX@r²SCAN energy with its ground state, 2 runs (3 atoms, 3×3×3 k-mesh): 18 to 20 s each on 16 vCPUs.", "VASP, RPA@r²SCAN total energy at reduced cutoffs with its ground state, 3 runs (3 atoms, 380 eV cutoff, bands to 220 eV, 150 eV response cutoff): from 43 s (3×3×3 k-mesh) to 3.1 min (6×6×6 k-mesh) on 16 vCPUs (AMD EPYC), summing to 5.2 min.", "Together these used 2.1 vCPU-hours."]}}